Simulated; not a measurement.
{"series": "Selective deposition: a molecule's loss from a layer of Hacac [acetylacetone (enol)] on bare Co(0001), by each co-reactant", "what_changes": "the co-reactant", "about": "These values are gathered from the members' own records, and the series may have further members that aren't given here. A pair of members is compared in the methods that have both. The methods disagree on it if two put it in opposite orders, each by more than any stated margin, and it's otherwise too close to tell if one is within that margin. Signs are counted likewise. A percentage is null where the mean size is within the margin. Agreement between methods doesn't show that they're right.", "quantities": [{"quantity": "the energy of the fastest reaction's top, from the reactants, in eV", "methods_and_checks": ["Each member is the first loss from one small, full layer, of a molecule from its better-held half (or of the nearest pairs, for a disulfide). A molecule's going back as it came is left out of the losses by heat. Which sorts were searched depends on what lies near those molecules, such as a proton of the face's, so a difference between members may be their packings' doing. A lower path, or another reaction altogether, may exist. Plane-wave PAW DFT on slabs in the DFT code. Learned potentials proposed the structures, r²SCAN+rVV10 converged them, and any other method is a single point on those. Energies have no zero-point terms. The fastest of the searched reactions is taken for each member, by transition-state theory at 250 °C and 10 Pa, so its sort can change along the series. No rate can exceed the gas's collisions with a site. A star marks what is bound to the surface, and an amorphous face is one small patch, whose sites may not be typical. A product can fall back until its by-product leaves, or until a further step uses it up, which is assumed to take a second. An H atom that splits off an arriving molecule on a metal is assumed not to return. This method's transition states missed our check against measurements: r²SCAN+rVV10 put 18 of 19, mostly of small molecules on silicon and metals, lower against the gas than experiments do, and was off by 0.38 eV on average (76% of their mean size, or 3.7 decades in a rate at 250 °C), and rev-vdW-DF2 by 0.30 eV (59%). A second check judged r²SCAN+rVV10's mean errors by pass marks that we fixed beforehand. Its measurements are mostly of small molecules, and its desorptions mostly of weakly bound ones, near 200 K. The 55 free-energy barriers to desorption from metals were 22% off, mostly too high, which passes, but is no better than guessing one value for all (rev-vdW-DF2 was 30% off, mostly too low, and misses). Without Au and Ag r²SCAN+rVV10's error is 32%, which would miss. The 31 on bare oxides and graphite were 18% off, which passes (rev-vdW-DF2 was 29% off, and misses). The 20 prefactors of desorption were 1.5 decades off, mostly too high, which only just passes, but is no better than guessing one value for all. The 16 free-energy barriers to a first reaction on metals were 26% off, mostly too low, which misses (rev-vdW-DF2 was 26% off, mostly too low, and misses). The 14 free-energy barriers to a layer's decomposition on metals were 51% off, mostly too high, which misses, and is no better than guessing one value for all (rev-vdW-DF2 was 50% off, and misses). The worst was four times too high, in a perfect layer that left its fragments no free site, and 3 more layers gave no value. The 10 chances that a precursor reacts at a collision were 4.2 decades off, too high in 8, which misses, and is no better than guessing one value for all (rev-vdW-DF2 was 4.0 decades off, too high in 8, and misses). About half of those references are our estimates from the dose that saturates a face, whereas the calculation is for its best site. The 12 chances that H₂ or CH₄ reacts at a collision with a metal were 1.6 decades off, too high in 12, which passes (rev-vdW-DF2 was 1.0 decades off, too high in 10, and passes). The 43 full layers' densities were 27% off, which misses. On metals the outcome was right for 42 of 43 molecules that react on heating, and 18 of 27 that leave whole, which misses. Another 5 of its slowest cases hadn't ended. No rate was checked for a precursor of Mo, Ru or Hf, on a native oxide, or for any precursor on a layer. These are calculated steps on ideal slabs, and no forecast of whether or where a film grows, even where the methods agree. A rule that we built on such steps called 22 of 50 published cases of selective deposition rightly (44%), where always saying “no selectivity” gets 25."], "members": [{"member": "H₂ [hydrogen]", "note": "C₅H₇O₂* + H₂ → Hacac + H*. Its cell is the wider one. The layer is crowded, in that its weakest molecule gains 0.7 eV less than a lone one in r²SCAN+rVV10. Any one molecule's loss can relieve that, so a fast loss may only thin the layer.", "r²SCAN+rVV10": 1.16, "rev-vdW-DF2": 1.03, "optB88-vdW": 1.12}, {"member": "H₂O [water]", "note": "C₅H₇O₂* + H₂O → Hacac + OH*. A stretch of its way has no located saddle, and a higher one may lie there. In r²SCAN+rVV10 its products lie 0.32 eV above that top, which can matter more to its rate. Its cell is the wider one. The layer is crowded, in that its weakest molecule gains 0.7 eV less than a lone one in r²SCAN+rVV10. Any one molecule's loss can relieve that, so a fast loss may only thin the layer.", "r²SCAN+rVV10": 0.45, "rev-vdW-DF2": 0.46, "optB88-vdW": 0.45}], "agreement": {"margin": 0.03, "all methods": {"on_each_member's_sign": {"agree": 2, "disagree": 0}, "on_each_pair's_order": {"agree": 1, "disagree": 0}}, "rev-vdW-DF2 against r²SCAN+rVV10": {"on_each_member's_sign": {"agree": 2, "disagree": 0}, "on_each_pair's_order": {"agree": 1, "disagree": 0}, "mean_difference": -0.06, "mean_absolute_difference_as_percent_of_the_mean_size": 8.7, "mean_absolute_difference_in_changes_between_members_as_percent_of_their_mean_size": 19.7}, "optB88-vdW against r²SCAN+rVV10": {"on_each_member's_sign": {"agree": 2, "disagree": 0}, "on_each_pair's_order": {"agree": 1, "disagree": 0}, "mean_difference": -0.02, "mean_absolute_difference_as_percent_of_the_mean_size": 2.5, "mean_absolute_difference_in_changes_between_members_as_percent_of_their_mean_size": 5.6}}}, {"quantity": "the fastest reaction's barrier from the bound molecule, in eV", "methods_and_checks": ["Each member is the first loss from one small, full layer, of a molecule from its better-held half (or of the nearest pairs, for a disulfide). A molecule's going back as it came is left out of the losses by heat. Which sorts were searched depends on what lies near those molecules, such as a proton of the face's, so a difference between members may be their packings' doing. A lower path, or another reaction altogether, may exist. Plane-wave PAW DFT on slabs in the DFT code. Learned potentials proposed the structures, r²SCAN+rVV10 converged them, and any other method is a single point on those. Energies have no zero-point terms. The fastest of the searched reactions is taken for each member, by transition-state theory at 250 °C and 10 Pa, so its sort can change along the series. No rate can exceed the gas's collisions with a site. A star marks what is bound to the surface, and an amorphous face is one small patch, whose sites may not be typical. A product can fall back until its by-product leaves, or until a further step uses it up, which is assumed to take a second. An H atom that splits off an arriving molecule on a metal is assumed not to return. This method's transition states missed our check against measurements: r²SCAN+rVV10 put 18 of 19, mostly of small molecules on silicon and metals, lower against the gas than experiments do, and was off by 0.38 eV on average (76% of their mean size, or 3.7 decades in a rate at 250 °C), and rev-vdW-DF2 by 0.30 eV (59%). A second check judged r²SCAN+rVV10's mean errors by pass marks that we fixed beforehand. Its measurements are mostly of small molecules, and its desorptions mostly of weakly bound ones, near 200 K. The 55 free-energy barriers to desorption from metals were 22% off, mostly too high, which passes, but is no better than guessing one value for all (rev-vdW-DF2 was 30% off, mostly too low, and misses). Without Au and Ag r²SCAN+rVV10's error is 32%, which would miss. The 31 on bare oxides and graphite were 18% off, which passes (rev-vdW-DF2 was 29% off, and misses). The 20 prefactors of desorption were 1.5 decades off, mostly too high, which only just passes, but is no better than guessing one value for all. The 16 free-energy barriers to a first reaction on metals were 26% off, mostly too low, which misses (rev-vdW-DF2 was 26% off, mostly too low, and misses). The 14 free-energy barriers to a layer's decomposition on metals were 51% off, mostly too high, which misses, and is no better than guessing one value for all (rev-vdW-DF2 was 50% off, and misses). The worst was four times too high, in a perfect layer that left its fragments no free site, and 3 more layers gave no value. The 10 chances that a precursor reacts at a collision were 4.2 decades off, too high in 8, which misses, and is no better than guessing one value for all (rev-vdW-DF2 was 4.0 decades off, too high in 8, and misses). About half of those references are our estimates from the dose that saturates a face, whereas the calculation is for its best site. The 12 chances that H₂ or CH₄ reacts at a collision with a metal were 1.6 decades off, too high in 12, which passes (rev-vdW-DF2 was 1.0 decades off, too high in 10, and passes). The 43 full layers' densities were 27% off, which misses. On metals the outcome was right for 42 of 43 molecules that react on heating, and 18 of 27 that leave whole, which misses. Another 5 of its slowest cases hadn't ended. No rate was checked for a precursor of Mo, Ru or Hf, on a native oxide, or for any precursor on a layer. These are calculated steps on ideal slabs, and no forecast of whether or where a film grows, even where the methods agree. A rule that we built on such steps called 22 of 50 published cases of selective deposition rightly (44%), where always saying “no selectivity” gets 25."], "members": [{"member": "H₂ [hydrogen]", "note": "C₅H₇O₂* + H₂ → Hacac + H*. Its cell is the wider one. The layer is crowded, in that its weakest molecule gains 0.7 eV less than a lone one in r²SCAN+rVV10. Any one molecule's loss can relieve that, so a fast loss may only thin the layer.", "r²SCAN+rVV10": 1.25, "rev-vdW-DF2": 1.11, "optB88-vdW": 1.23}, {"member": "H₂O [water]", "note": "C₅H₇O₂* + H₂O → Hacac + OH*. A stretch of its way has no located saddle, and a higher one may lie there. In r²SCAN+rVV10 its products lie 0.32 eV above that top, which can matter more to its rate. Its cell is the wider one. The layer is crowded, in that its weakest molecule gains 0.7 eV less than a lone one in r²SCAN+rVV10. Any one molecule's loss can relieve that, so a fast loss may only thin the layer.", "r²SCAN+rVV10": 0.85, "rev-vdW-DF2": 0.76, "optB88-vdW": 0.8}], "agreement": {"margin": 0.03, "all methods": {"on_each_member's_sign": {"agree": 2, "disagree": 0}, "on_each_pair's_order": {"agree": 1, "disagree": 0}}, "rev-vdW-DF2 against r²SCAN+rVV10": {"on_each_member's_sign": {"agree": 2, "disagree": 0}, "on_each_pair's_order": {"agree": 1, "disagree": 0}, "mean_difference": -0.115, "mean_absolute_difference_as_percent_of_the_mean_size": 11.0, "mean_absolute_difference_in_changes_between_members_as_percent_of_their_mean_size": 12.5}, "optB88-vdW against r²SCAN+rVV10": {"on_each_member's_sign": {"agree": 2, "disagree": 0}, "on_each_pair's_order": {"agree": 1, "disagree": 0}, "mean_difference": -0.035, "mean_absolute_difference_as_percent_of_the_mean_size": 3.3, "mean_absolute_difference_in_changes_between_members_as_percent_of_their_mean_size": 7.5}}}, {"quantity": "the fastest reaction's effective free-energy barrier G at 250 °C and 10 Pa, in eV, such that its rate for a site is (kT/h) exp(−G/kT)", "methods_and_checks": ["Each member is the first loss from one small, full layer, of a molecule from its better-held half (or of the nearest pairs, for a disulfide). A molecule's going back as it came is left out of the losses by heat. Which sorts were searched depends on what lies near those molecules, such as a proton of the face's, so a difference between members may be their packings' doing. A lower path, or another reaction altogether, may exist. Plane-wave PAW DFT on slabs in the DFT code. Learned potentials proposed the structures, r²SCAN+rVV10 converged them, and any other method is a single point on those. Energies have no zero-point terms. The fastest of the searched reactions is taken for each member, by transition-state theory at 250 °C and 10 Pa, so its sort can change along the series. No rate can exceed the gas's collisions with a site. A star marks what is bound to the surface, and an amorphous face is one small patch, whose sites may not be typical. A product can fall back until its by-product leaves, or until a further step uses it up, which is assumed to take a second. An H atom that splits off an arriving molecule on a metal is assumed not to return. This method's transition states missed our check against measurements: r²SCAN+rVV10 put 18 of 19, mostly of small molecules on silicon and metals, lower against the gas than experiments do, and was off by 0.38 eV on average (76% of their mean size, or 3.7 decades in a rate at 250 °C), and rev-vdW-DF2 by 0.30 eV (59%). A second check judged r²SCAN+rVV10's mean errors by pass marks that we fixed beforehand. Its measurements are mostly of small molecules, and its desorptions mostly of weakly bound ones, near 200 K. The 55 free-energy barriers to desorption from metals were 22% off, mostly too high, which passes, but is no better than guessing one value for all (rev-vdW-DF2 was 30% off, mostly too low, and misses). Without Au and Ag r²SCAN+rVV10's error is 32%, which would miss. The 31 on bare oxides and graphite were 18% off, which passes (rev-vdW-DF2 was 29% off, and misses). The 20 prefactors of desorption were 1.5 decades off, mostly too high, which only just passes, but is no better than guessing one value for all. The 16 free-energy barriers to a first reaction on metals were 26% off, mostly too low, which misses (rev-vdW-DF2 was 26% off, mostly too low, and misses). The 14 free-energy barriers to a layer's decomposition on metals were 51% off, mostly too high, which misses, and is no better than guessing one value for all (rev-vdW-DF2 was 50% off, and misses). The worst was four times too high, in a perfect layer that left its fragments no free site, and 3 more layers gave no value. The 10 chances that a precursor reacts at a collision were 4.2 decades off, too high in 8, which misses, and is no better than guessing one value for all (rev-vdW-DF2 was 4.0 decades off, too high in 8, and misses). About half of those references are our estimates from the dose that saturates a face, whereas the calculation is for its best site. The 12 chances that H₂ or CH₄ reacts at a collision with a metal were 1.6 decades off, too high in 12, which passes (rev-vdW-DF2 was 1.0 decades off, too high in 10, and passes). The 43 full layers' densities were 27% off, which misses. On metals the outcome was right for 42 of 43 molecules that react on heating, and 18 of 27 that leave whole, which misses. Another 5 of its slowest cases hadn't ended. No rate was checked for a precursor of Mo, Ru or Hf, on a native oxide, or for any precursor on a layer. These are calculated steps on ideal slabs, and no forecast of whether or where a film grows, even where the methods agree. A rule that we built on such steps called 22 of 50 published cases of selective deposition rightly (44%), where always saying “no selectivity” gets 25."], "members": [{"member": "H₂ [hydrogen]", "note": "C₅H₇O₂* + H₂ → Hacac + H*. In r²SCAN+rVV10 that rate is 10^-8.3 s⁻¹. Its cell is the wider one. The layer is crowded, in that its weakest molecule gains 0.7 eV less than a lone one in r²SCAN+rVV10. Any one molecule's loss can relieve that, so a fast loss may only thin the layer.", "r²SCAN+rVV10": 2.22, "rev-vdW-DF2": 2.08, "optB88-vdW": 2.18}, {"member": "H₂O [water]", "note": "C₅H₇O₂* + H₂O → Hacac + OH*. A stretch of its way has no located saddle, and a higher one may lie there. In r²SCAN+rVV10 its products lie 0.32 eV above that top, which can matter more to its rate. In r²SCAN+rVV10 that rate is 10^-3.0 s⁻¹. Its cell is the wider one. The layer is crowded, in that its weakest molecule gains 0.7 eV less than a lone one in r²SCAN+rVV10. Any one molecule's loss can relieve that, so a fast loss may only thin the layer.", "r²SCAN+rVV10": 1.66, "rev-vdW-DF2": 1.68, "optB88-vdW": 1.67}], "agreement": {"margin": 0.05, "all methods": {"on_each_member's_sign": {"agree": 2, "disagree": 0}, "on_each_pair's_order": {"agree": 1, "disagree": 0}}, "rev-vdW-DF2 against r²SCAN+rVV10": {"on_each_member's_sign": {"agree": 2, "disagree": 0}, "on_each_pair's_order": {"agree": 1, "disagree": 0}, "mean_difference": -0.06, "mean_absolute_difference_as_percent_of_the_mean_size": 4.1, "mean_absolute_difference_in_changes_between_members_as_percent_of_their_mean_size": 28.6}, "optB88-vdW against r²SCAN+rVV10": {"on_each_member's_sign": {"agree": 2, "disagree": 0}, "on_each_pair's_order": {"agree": 1, "disagree": 0}, "mean_difference": -0.015, "mean_absolute_difference_as_percent_of_the_mean_size": 1.3, "mean_absolute_difference_in_changes_between_members_as_percent_of_their_mean_size": 8.9}}}]}